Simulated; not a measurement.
{"material": "amorphous SiO₂/largely crystalline HfO₂ with an oxide layer of Tm, at 3.6×10¹⁴ cations/cm²", "family": "thinner and thicker dipole layers between amorphous silica and largely crystalline hafnia", "design": {"dopant": "Tm", "codopant": null, "share": 50, "cations": 4}, "added_cations_1e14_per_cm2": {"Tm": 3.63}, "method": "Learned potentials made this structure. NEP89 quenched the two films, and PET-MAD relaxed them, and then, with every mass set to 25 u, melted the middle of the stack at 5000 K, held it at 3200 K for 4.5 ps, cooled it to 1400 K in 9 ps and then to 100 K, and relaxed it. r²SCAN in our DFT code at 500 eV (PAW, Γ point, dipole correction) then relaxed it for up to 12 steps, towards 0.12 eV/Å. Atoms tagged 0 stayed where the potentials put them, and those tagged 2 moved as one body. The undoped stacks' and crystalline oxides' values were calculated beforehand in our DFT code, with the same PAW files. A threshold shift is the vacuum step of a blank, which is the same stack with a layer of HfO₂, less this stack's. The learned potential is poor for open 4f shells, so it melted Lu in place of Tm, and only the DFT relaxation tells the two apart. There Tm is trivalent, with its 4f electrons held in the core, so their levels are left out of the gap. The blank's layer has as many cations as this one. What HSE06 adds to the blank is taken from a blank with eight. No cell was tested for whether bonds still join the silica to the hafnia.", "check_against_measurements": "At this dose the method failed its check. With La, Al and Y, mean shifts from the blank were 0.165 V off, where predicting no shift gives 0.166, though the three came out in the measured order. From the stack with no layer, which wasn't the check's zero, they were 0.05 V off. The measured values were interpolated or scaled from other doses, and the other elements and quantities are unchecked at this one. No measured shift was compared for Tm.", "limits": "There is no silicon channel, gate metal or fixed charge, and the layer was put at the interface by hand. The potentials have no explicit long-range electrostatics. PET-MAD's energies favour large dipoles more than r²SCAN's do, so it probably exaggerates differences between layers. The slab's free faces can set its gap. The melt's height is fixed by an assumed volume for each oxide, which the added thickness mostly repeats.", "note": "This is one small glass. Its step scatters from glass to glass by 0.6 to 1.2 V, depending on the layer, so only the mean of many is a prediction. A state's shares are as our DFT code divides it among the atoms, and another division would give other shares.", "caution": "Some of these results are doubtful; see the notes after them.", "zero_of_the_shifts": "The blank only adds HfO₂ to HfO₂, which should shift nothing, yet its vacuum step lies 0.21 ± 0.05 V from that of the stack with no layer, for an unknown cause. So the zero of these shifts is unsure by about that much, and those from the blank were mostly more negative than the measured ones. This layer's mean shift is negative from the blank and positive from the stack with no layer, so the calculation doesn't show which way it moves a threshold.", "threshold_shift_of_all_cells_V": {"mean": -0.012, "standard_error": 0.068, "cells": 128, "mean_from_the_stack_with_no_layer": 0.201}, "r2SCAN": {"vacuum_step_hafnia_less_silica_eV": 0.266, "slab_gap_eV": 3.464, "highest_filled_state_shares": {"O": 0.94, "Si": 0.02, "Hf": 0.04, "Tm": 0.0}, "lowest_empty_state_shares": {"O": 0.7, "Si": 0.28, "Hf": 0.02, "Tm": 0.01}, "threshold_shift_V": -1.326, "largest_force_left_eV_per_angstrom": 0.071, "dopants": {"Tm": {"effective_coordination_number": 5.16, "oxygen_bond_angstrom": 2.224, "share_of_its_oxygens_on_Si": 0.38, "share_of_its_oxygens_on_Hf": 0.71}}, "Si_O_Si_bridges": 39, "oxygens_on_one_Si": 17, "O_O_bonds": 0}, "structure_from_the_learned_potentials": {"cell_angstrom": [10.5, 10.5, 28.0], "elements": "O O Si O O O O Si Si O O Si O O O Si O O Si Si Si O O Si O O O Si O O Si Si O O O O O Si Si O O O Si Si O O Si O O Si O O O O O O O O O Si O Si Si O O O O Si Si O O Si Hf O O O Hf Hf O O O Hf O Hf O Hf Hf O O Hf Hf O O O O Hf O O O O Hf Hf O Hf Hf O O O O O O O O O Hf Hf Hf Hf O O O O O Hf O O Hf O O O O Hf O O O Hf Hf O O O Hf O O O O O O Tm O O Tm Tm Tm O", "tags": "1000101110101100011011011111001100111011010100010001010111100101000010001122121211112122222221222112121221121122111212221221111111121222112212211111111111", "positions_angstrom": [[8.038, 1.766, 15.848], [0.514, 7.755, 8.083], [7.578, 5.099, 6.122], [5.448, 2.96, 7.476], [9.756, 1.149, 11.35], [6.96, 9.418, 5.904], [8.57, 9.541, 12.769], [8.492, 3.315, 15.362], [2.606, 0.577, 9.469], [1.35, 4.02, 5.537], [2.718, 8.621, 12.533], [0.034, 3.964, 6.522], [1.254, 1.486, 9.484], [9.052, 9.711, 15.277], [3.249, 5.728, 5.768], [6.077, 6.374, 8.375], [7.47, 6.648, 5.548], [0.426, 9.455, 11.477], [10.247, 1.737, 9.922], [3.808, 7.034, 6.532], [5.105, 4.948, 10.782], [6.869, 1.303, 13.288], [5.039, 7.69, 5.703], [9.391, 10.024, 11.514], [1.329, 4.302, 11.113], [8.296, 9.79, 10.278], [7.351, 1.861, 10.326], [8.918, 7.33, 18.666], [6.71, 7.757, 7.808], [0.316, 5.029, 7.713], [7.616, 0.566, 9.518], [8.141, 8.862, 14.188], [4.504, 6.445, 7.906], [2.979, 3.756, 7.609], [2.589, 3.549, 14.164], [1.76, 0.58, 13.25], [9.978, 5.873, 9.936], [4.164, 3.02, 8.433], [10.202, 4.488, 10.792], [9.82, 3.263, 9.773], [4.05, 3.232, 5.285], [1.943, 6.314, 9.62], [5.555, 2.891, 5.87], [2.196, 7.453, 13.55], [9.461, 0.794, 8.716], [3.743, 1.508, 8.841], [9.966, 0.881, 7.186], [2.864, 0.126, 10.975], [0.534, 10.145, 6.874], [2.902, 4.169, 6.017], [2.411, 9.718, 8.613], [6.018, 6.044, 9.948], [6.595, 4.036, 5.357], [5.908, 4.295, 11.963], [0.008, 2.388, 6.91], [1.539, 1.284, 15.993], [8.318, 7.23, 16.989], [3.77, 5.682, 11.373], [8.792, 7.42, 14.368], [0.559, 6.25, 8.724], [9.084, 4.483, 5.956], [1.903, 9.95, 12.11], [1.488, 8.949, 7.527], [4.511, 3.841, 9.75], [8.576, 0.774, 6.376], [6.12, 1.372, 5.694], [6.996, 5.216, 7.657], [7.029, 0.372, 6.63], [2.203, 5.694, 11.112], [2.605, 8.134, 6.641], [6.599, 0.377, 8.255], [6.583, 7.89, 6.184], [10.076, 0.823, 15.958], [0.007, 7.138, 18.024], [6.496, 5.56, 22.707], [1.577, 0.312, 20.901], [1.479, 5.759, 17.368], [2.688, 9.059, 21.183], [7.633, 3.933, 14.214], [9.354, 3.81, 20.703], [8.296, 2.306, 19.081], [4.355, 4.45, 15.209], [5.616, 6.138, 15.67], [6.051, 0.697, 14.888], [4.054, 2.062, 22.671], [6.954, 5.702, 17.177], [0.102, 0.309, 22.288], [4.107, 0.313, 20.707], [9.303, 2.062, 22.662], [2.691, 2.062, 21.192], [7.938, 5.559, 21.179], [9.301, 5.565, 22.658], [6.498, 9.055, 22.708], [4.772, 2.421, 14.944], [1.245, 2.06, 22.715], [5.353, 0.306, 22.292], [4.105, 3.809, 20.708], [8.123, 5.883, 19.024], [1.1, 8.147, 14.477], [6.824, 3.808, 20.9], [3.997, 7.358, 18.591], [5.351, 7.307, 22.286], [1.521, 6.304, 12.515], [5.352, 3.808, 22.293], [7.94, 2.059, 21.185], [0.362, 4.24, 17.975], [5.718, 3.852, 16.913], [1.574, 3.81, 20.902], [2.903, 9.256, 19.041], [10.254, 1.241, 17.849], [9.352, 7.309, 20.696], [6.824, 0.308, 20.898], [2.756, 5.616, 19.072], [3.442, 6.719, 14.282], [2.921, 1.471, 14.637], [0.099, 3.81, 22.291], [4.883, 0.08, 18.513], [2.688, 5.562, 21.185], [1.244, 5.562, 22.709], [9.356, 0.314, 20.7], [5.384, 5.864, 18.488], [4.102, 7.307, 20.701], [6.497, 2.056, 22.712], [1.727, 0.229, 18.001], [8.224, 4.082, 16.788], [1.896, 2.024, 19.102], [6.958, 2.348, 17.659], [5.377, 2.073, 18.894], [3.524, 0.662, 17.32], [2.921, 7.261, 16.938], [0.509, 5.844, 15.564], [0.099, 7.309, 22.283], [5.174, 8.677, 17.65], [1.571, 7.31, 20.891], [4.054, 9.058, 22.658], [7.938, 9.059, 21.177], [10.426, 2.828, 19.095], [6.255, 0.55, 17.038], [6.822, 7.309, 20.89], [1.246, 9.057, 22.708], [10.146, 7.838, 15.879], [9.303, 9.06, 22.653], [4.052, 5.562, 22.663], [0.526, 9.573, 16.8], [10.045, 2.915, 14.988], [4.209, 10.336, 14.732], [8.264, 8.747, 19.093], [4.219, 3.959, 18.512], [3.098, 4.471, 16.677], [6.576, 9.109, 14.568], [4.656, 8.108, 15.491], [7.486, 3.015, 12.278], [0.659, 4.478, 13.907], [9.509, 4.259, 12.21]]}, "structure_after_r2SCAN": {"cell_angstrom": [10.5, 10.5, 28.0], "elements": "O O Si O O O O Si Si O O Si O O O Si O O Si Si Si O O Si O O O Si O O Si Si O O O O O Si Si O O O Si Si O O Si O O Si O O O O O O O O O Si O Si Si O O O O Si Si O O Si Hf O O O Hf Hf O O O Hf O Hf O Hf Hf O O Hf Hf O O O O Hf O O O O Hf Hf O Hf Hf O O O O O O O O O Hf Hf Hf Hf O O O O O Hf O O Hf O O O O Hf O O O Hf Hf O O O Hf O O O O O O Tm O O Tm Tm Tm O", "tags": "1000101110101100011011011111001100111011010100010001010111100101000010001122121211112122222221222112121221121122111212221221111111121222112212211111111111", "positions_angstrom": [[8.033, 1.752, 15.84], [0.514, 7.755, 8.083], [7.578, 5.099, 6.122], [5.448, 2.96, 7.476], [9.734, 1.114, 11.352], [6.96, 9.418, 5.904], [8.565, 9.441, 12.703], [8.498, 3.298, 15.372], [2.612, 0.571, 9.478], [1.35, 4.02, 5.537], [2.706, 8.586, 12.481], [0.034, 3.964, 6.522], [1.249, 1.463, 9.493], [9.036, 9.706, 15.203], [3.249, 5.728, 5.768], [6.077, 6.374, 8.375], [7.47, 6.648, 5.548], [0.441, 9.444, 11.405], [10.245, 1.713, 9.938], [3.808, 7.034, 6.532], [5.13, 4.942, 10.777], [6.922, 1.269, 13.288], [5.039, 7.69, 5.703], [9.393, 9.973, 11.482], [1.39, 4.274, 11.006], [8.302, 9.756, 10.23], [7.37, 1.847, 10.303], [8.878, 7.326, 18.637], [6.71, 7.757, 7.808], [0.316, 5.029, 7.713], [7.632, 0.549, 9.508], [8.123, 8.825, 14.149], [4.504, 6.445, 7.906], [2.979, 3.756, 7.609], [2.602, 3.505, 14.142], [1.752, 0.562, 13.21], [9.995, 5.855, 9.935], [4.164, 3.02, 8.433], [10.255, 4.462, 10.769], [9.83, 3.239, 9.764], [4.05, 3.232, 5.285], [1.96, 6.326, 9.588], [5.555, 2.891, 5.87], [2.149, 7.437, 13.502], [9.461, 0.794, 8.716], [3.743, 1.508, 8.841], [9.966, 0.881, 7.186], [2.896, 0.106, 10.968], [0.534, 10.145, 6.874], [2.902, 4.169, 6.017], [2.411, 9.718, 8.613], [6.03, 6.05, 9.944], [6.595, 4.036, 5.357], [5.94, 4.26, 11.932], [0.008, 2.388, 6.91], [1.524, 1.232, 15.95], [8.284, 7.224, 16.958], [3.791, 5.676, 11.354], [8.755, 7.382, 14.362], [0.559, 6.25, 8.724], [9.084, 4.483, 5.956], [1.906, 9.928, 12.082], [1.488, 8.949, 7.527], [4.526, 3.854, 9.731], [8.576, 0.774, 6.376], [6.12, 1.372, 5.694], [6.996, 5.216, 7.657], [7.029, 0.372, 6.63], [2.228, 5.683, 11.073], [2.605, 8.134, 6.641], [6.599, 0.377, 8.255], [6.583, 7.89, 6.184], [10.051, 0.793, 15.956], [-0.027, 7.113, 18.001], [6.464, 5.552, 22.679], [1.545, 0.304, 20.873], [1.454, 5.745, 17.36], [2.656, 9.051, 21.155], [7.674, 3.925, 14.199], [9.322, 3.802, 20.674], [8.296, 2.291, 19.045], [4.36, 4.396, 15.222], [5.577, 6.105, 15.632], [6.052, 0.655, 14.87], [4.022, 2.054, 22.643], [6.921, 5.696, 17.156], [0.07, 0.3, 22.26], [4.075, 0.304, 20.679], [9.27, 2.053, 22.634], [2.659, 2.053, 21.164], [7.906, 5.551, 21.151], [9.269, 5.556, 22.63], [6.466, 9.047, 22.679], [4.784, 2.369, 14.922], [1.213, 2.052, 22.687], [5.321, 0.298, 22.264], [4.072, 3.801, 20.68], [8.079, 5.883, 18.992], [1.031, 8.144, 14.386], [6.791, 3.799, 20.872], [3.972, 7.343, 18.566], [5.319, 7.298, 22.257], [1.508, 6.276, 12.452], [5.32, 3.8, 22.265], [7.908, 2.05, 21.156], [0.342, 4.216, 17.956], [5.691, 3.824, 16.881], [1.542, 3.802, 20.873], [2.89, 9.25, 19.002], [10.272, 1.234, 17.838], [9.32, 7.3, 20.668], [6.792, 0.3, 20.869], [2.716, 5.605, 19.044], [3.378, 6.709, 14.247], [2.925, 1.427, 14.618], [0.067, 3.801, 22.262], [4.876, 0.058, 18.488], [2.656, 5.553, 21.157], [1.212, 5.554, 22.681], [9.324, 0.305, 20.672], [5.337, 5.835, 18.444], [4.07, 7.299, 20.673], [6.465, 2.048, 22.683], [1.722, 0.23, 17.963], [8.197, 4.069, 16.783], [1.924, 2.029, 19.062], [6.946, 2.324, 17.644], [5.378, 2.048, 18.874], [3.528, 0.661, 17.289], [2.9, 7.242, 16.908], [0.511, 5.849, 15.544], [0.067, 7.301, 22.254], [5.151, 8.651, 17.611], [1.539, 7.302, 20.862], [4.022, 9.049, 22.629], [7.906, 9.05, 21.149], [10.422, 2.815, 19.096], [6.241, 0.531, 17.003], [6.79, 7.301, 20.862], [1.214, 9.048, 22.679], [10.118, 7.822, 15.855], [9.271, 9.052, 22.624], [4.02, 5.554, 22.634], [0.482, 9.55, 16.779], [10.055, 2.9, 15.008], [4.2, 10.3, 14.692], [8.223, 8.742, 19.06], [4.178, 3.917, 18.491], [3.063, 4.443, 16.655], [6.561, 9.084, 14.528], [4.609, 8.076, 15.463], [7.544, 2.981, 12.279], [0.683, 4.448, 13.935], [9.592, 4.221, 12.195]]}, "notes_on_the_results": {"known_limit": "Where our DFT code holds a lanthanide's 4f shell in the core, it uses pslibrary's PAW files with an added f projector. That projector was set by agreement with VASP, so a repeat in VASP isn't wholly independent. "}, "run_times": ["melt and quench of 2 cells with the learned potential PET-MAD, 64 runs (154 atoms): 1,906 to 5,126 s each on 4 vCPUs (AMD EPYC, Intel Xeon).", "r²SCAN relaxation in our DFT code, 128 runs (154 atoms): 114 to 823 s each on 16 vCPUs (AMD EPYC, Intel Xeon).", "HSE06 single point in our DFT code, 4 runs (154 atoms): 477 to 564 s each on 16 vCPUs (AMD EPYC)."]}